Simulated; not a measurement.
{"formula": "InSbSe", "space_group": "Pm", "property": "point defect", "of": {"defect": "N on Se's site", "site": ["Se", "1a", 0.5966, 0, 0.864]}, "method": {"name": "HSE06 supercell at one k-point, with the atoms held where r²SCAN+rVV10 left them after a search in PBEsol, and corrected for its size", "program": "VASP 6.6.1, with our DFT code for the band gap and the permittivities, and pydefect 0.10.1 for the correction", "known_error": "Only two deep acceptors' levels were checked, which were 0.06 and 0.13 eV deeper than measured."}, "notes": ["Only the nearest neighbours are listed, so longer bonds may be left out.", "The remaining notes are on the crystal's structure and ground state.", "Without spin–orbit coupling, a narrow gap in r²SCAN+rVV10 of a compound of Sb, Te, Hg or Tl can be too wide as well as too narrow."], "caution": "Some of these results are doubtful; see the notes after them.", "values": {"host_band_gap_eV": 1.36, "stable_charges": [0, -1], "transition_levels": [{"charges": "0/-1", "above_valence_band_eV": 0.27, "below_conduction_band_eV": 1.09}]}, "structure": {"cell": {"a": 6.799, "b": 4.072, "c": 7.56, "beta": 106.9}, "sites": [["In", "1a", 0, 0, 0], ["In", "1b", 0.4662, 0.5, 0.0224], ["Sb", "1a", 0.2002, 0, 0.3854], ["Sb", "1b", 0.4986, 0.5, 0.401], ["Se", "1a", 0.5966, 0, 0.864], ["Se", "1b", 0.0806, 0.5, 0.8069]], "relaxed_in": "r²SCAN+rVV10", "starting_structure": "a calculated one from the Alexandria database"}, "ground_state": {"method": "r²SCAN+rVV10", "program": "our DFT code", "energy_above_hull_meV_per_atom": 29, "magnetic_order": "none"}, "notes_on_the_results": {"notes": ["Charges from +1 to −1 were calculated, in a supercell of 48 atoms whose images lie 11.8 Å apart. There, at one mean-value k-point, away from Γ, VASP relaxed nine defect structures with PBEsol, and then, with r²SCAN+rVV10, the best at each charge that the defect held. A relaxation stops, often at its first step in the second functional, once it is predicted to gain under 4 meV more in the first or 8 meV in the second, and that gain is counted. One that runs out of steps may have up to 50 meV left. The size correction (after Kumagai and Oba) uses a static permittivity of 8.3 to 11.6 by axis. Of two sites it is on the one that is lowest at a charge of −1, by 0.31 eV in PBEsol. Its other charges were started only there, and on another site its levels may differ.", "VASP then ran HSE06 on three of the defect's structures and on the perfect cell, with the atoms held. Those are the states that were stable in r²SCAN or might become so, and the hybrid hasn't tested any other charge. The valence-band top is the perfect cell's highest level, moved by r²SCAN's step from its k-point to the true top, and the gap of 1.4 eV is HSE06's by our DFT code. These values leave out spin–orbit coupling, which narrows the ground state's gap by 0.03 eV.", "As the Fermi level rises through the gap, the defect's charge goes from 0 to −1. (0/−1) lies 0.27 eV above the valence-band top and 1.09 eV below the conduction-band bottom. No positive state was found to be stable in the gap (though the crossing (+1/0) lies only 0.28 eV inside the valence band).", "Counting from the valence-band top, the study from r²SCAN+rVV10's energies, in the same gap, has (0/−1) at 0.27 eV.", "At a charge of −1, it has 3 In at 2.13 Å, where Se had 3 In at 2.64 Å, and lies 0.4 Å off the site. At a charge of 0, with one unpaired electron and 58% of the atoms' spin on one N, it has 3 In at 2.14 Å, where Se had 3 In at 2.64 Å, and lies 0.6 Å off the site."]}, "run_times": {"this_property": ["Our DFT code, r²SCAN single point, 2 runs (6 atoms): 9 s (50 k-points) and 12 s (200 k-points) on 4 vCPUs (AMD EPYC).", "Our DFT code, r²SCAN single point with band energies, 3 runs (6 atoms): from 7 s (96 k-points, bands at 4 k-points) to 22 s (50 k-points, bands at 103 k-points) on 4 vCPUs (AMD EPYC), summing to 37 s.", "Our DFT code, HSE06 single point with band energies (6 atoms, 80 k-points, bands at 5 k-points): 2.5 min on 16 vCPUs (Intel Xeon).", "Our DFT code, r²SCAN DFPT Γ-point phonons, permittivity and Born charges with their ground state (6 atoms, 120 k-points, further k-points of its own for the field's response): 2.1 min on 16 vCPUs (AMD EPYC).", "pydefect, finite-size charge corrections, 11 runs: 2 s each on 4 vCPUs (Intel Xeon), summing to 22 s.", "Its runs, timed or not, include those on the perfect crystal, and the semilocal search for the defect's structures."]}}